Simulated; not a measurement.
{"formula": "BiAuSe2", "space_group": "R-3m", "property": "band gap", "method": {"name": "HSE06, without phonons or spin–orbit coupling, but for the values that name the coupling", "program": "dft", "known_error": "In our tests on 56 compounds of Tl, Pb or Bi, HSE06 without spin–orbit coupling missed the measured gap by 0.5 eV on average, and was usually too wide."}, "notes": ["HSE06's band edges were sought on its k-mesh, at points where the ground state's bands lie at or near their edges, and where its own levels pointed to a narrower gap. So a place that symmetry doesn't fix is usually taken from those bands, and is only rough.", "The change that spin–orbit coupling makes to the gap is from HSE06 made self-consistent with it.", "The gap with the coupling is the one to compare with measurement.", "In our tests on 16 gaps under 4 eV, HSE06 with the coupling was 0.2 eV narrower than measured on average, and it can be 1 eV narrower in an ionic crystal.", "Coordinates of k are in the reciprocal axes of the conventional cell."], "structure": {"cell": {"a": 4.313, "c": 23.559}, "sites": [["Bi", "3a", 0, 0, 0], ["Au", "3b", 0, 0, 0.5], ["Se", "6c", 0, 0, 0.3988]], "relaxed_in": "r²SCAN+rVV10", "starting_structure": "a calculated one from the Alexandria database"}, "values": {"band_gap_eV": 1.25, "gap_type": "indirect", "valence_top_at": "near k = (0.29, 0.29, 1.5)", "conduction_bottom_at": "Γ", "least_direct_gap_eV": 1.98, "least_direct_gap_at": "Γ", "band_gap_with_spin_orbit_eV": 0.65, "least_direct_gap_with_spin_orbit_eV": 1.21}, "ground_state": {"method": "r²SCAN+rVV10", "program": "dft", "energy_above_hull_meV_per_atom": 152, "band_gap_eV": 0.9, "band_gap_with_spin_orbit_eV": 0.35, "magnetic_order": "none"}, "run_times": {"this_property": ["HSE06 single point with band energies, 2 runs (4 atoms): 10 s (32 k-points, bands at 2 k-points) and 23 s (196 k-points, bands at 7 k-points) on 16 vCPUs (AMD EPYC).", "HSE06+SOC single point with band energies (4 atoms, 32 k-points, bands at 2 k-points): 48 s on 16 vCPUs (AMD EPYC).", "Together these used 22 vCPU-minutes."]}}